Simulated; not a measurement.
{"capacitor": "A film of polar (Pca2₁) Hf₀.₅Zr₀.₅O₂ (001), 8 cation planes thick, at the polar bulk's lattice, between W(110) electrodes, with Mo in place of all the outermost cations and 1 O added for each outermost cation at the top face", "model": "It's a periodic stack at 0 K, which starts as one domain with abrupt, coherent interfaces, though the search may move their outermost anions. One slab of the electrode joins the film's top to the next image's bottom, which shorts the capacitor. The cell's area is 79.2 Å², each plane has 6 of the film's cations, and the electrodes are strained onto it. The alloy is one ordered arrangement, with the same composition in every layer, so its gap can differ from a random alloy's. Unless a change is named, the film starts stoichiometric, with each face ending in half of a plane of O, one for each outermost cation. Polarisation is counted from the cubic fluorite's, with every O kept between its two planes of cations.", "method": "Plane-wave PAW DFT in VASP 6.6.1 at 520 eV, with 2 irreducible k-points, Gaussian smearing of 0.15 eV and no spin. For each face the learned potential PET-MAD proposed structures, from a basin-hopping search of the registry and the outermost atoms' places, at one orientation of the electrode. Where it found several low ones, they were ranked by three DFT steps each, in a film of 6 cation planes whose middle was held as in the bulk. The whole stack's atoms and its third cell vector were then relaxed in r²SCAN+rVV10, with PET-MAD proposing the steps. Every other method is a single point on that structure. A barrier is the distance from the Fermi level to the film's band edge, extrapolated to its outermost cations along the straight line of the electrostatic potential at its middle's atoms, whose slope is the field. In a polar (001) fluorite that line is fitted with a tail from each face, which falls to 31% a plane, so its field is the one that the middle would have without the faces' distortions. r²SCAN+rVV10's edges are those of a crystal that repeats the film's middle, on a Γ-centred mesh and without spin–orbit coupling. Each other method's edges are those, moved by its difference from r²SCAN+rVV10 in the bulk. r²SCAN+rVV10, PBEsol, LDA and RPBE, whose gaps are too small, are each self-consistent in the whole stack, as is TASK, whose gap is wider. The values with HSE06's edges keep r²SCAN+rVV10's potential and Fermi level in the stack. The polarisation is the Berry phase of the crystal that repeats the middle, and the displacement field adds the electrons' response to the film's field, by PBEsol's optical permittivity. A layer's offset is null where it lacks a fifth or more of the bulk's anions. A contact is a pair within 1.2 times the sum of its covalent radii, and isn't a bond where anions lie between two metals.", "known_errors": "These ideal interfaces miss our marks against measured ones, which are rough, oxidised and full of defects. Our 52 barriers with HSE06's edges are a mean of 0.6 eV (28%) off, counting three that we couldn't calculate as wholly wrong, and their changes between electrodes 0.47 eV (94%), with 71% of signs right. In GaN the Fermi level always came out too near the valence band, by up to 1.2 eV. In our own tests, HSE06 in the whole stack differed from its edges alone by a mean of 0.15 eV, and by up to 0.7 (25%). An electrode twice as thick moved two stacks' barriers by up to 0.07 eV (3%), and Quantum ESPRESSO matched VASP's PBEsol barriers to a mean of 0.01 eV (under 1%). The barriers' changes on switching also miss our mark. Eight are a mean of 0.7 eV (130%) from measured ones, which is worse than guessing no change. SrRuO₃'s screening length on BaTiO₃ is 2.1 and 3.4 times two measured ones. An electrode twice as thick moved two stacks' changes by 0.05 eV (14 and 10%). The four built-in voltages that we checked against measurements were a mean of 1.3 V (about 190%) off, and two had the wrong sign. These energies have no measured values to be checked against. Faces of nearly the same energy can have very different barriers, and the search can miss a lower one. Between HfO₂, Hf₀.₅Zr₀.₅O₂ and ZrO₂ on one electrode, beyond the usual shift between those films, 30% of the barriers differed by over 0.25 eV (14% of their mean), and the worst by 2.5 eV, which can reverse the change on switching. So such a difference may come from the face that was found, and not from the film or electrode.", "numerical_checks": {"polarised_upwards": "The relaxation took 7 DFT points, and left a largest force of 0.021 eV/Å. With the faces' tails fitted, r²SCAN+rVV10's voltage across the film, as the top's barrier less the bottom's, is 0.64 V, where a plain line gives 0.36. A single point with spin ended with moments of up to 1.11 µB, on Mo, and an energy 0.220 eV a cell lower. A finer k-mesh moves PBEsol's barriers by up to 0.017 eV (0.4% of its gap), and the voltage across the film from 0.569 to 0.566 V (by 1%). Spin moves r²SCAN+rVV10's barriers by up to 0.009 eV (0.2% of its gap), and the voltage across the film from 0.640 to 0.653 V (by 2%).", "polarised_downwards": "The relaxation took 17 DFT points, and left a largest force of 0.022 eV/Å. With the faces' tails fitted, r²SCAN+rVV10's voltage across the film, as the top's barrier less the bottom's, is 0.17 V, where a plain line gives 0.17. A single point with spin ended with moments of up to 1.66 µB, on Mo, and an energy 1.143 eV a cell lower. A finer k-mesh moves PBEsol's barriers by up to 0.008 eV (0.2% of its gap), and the voltage across the film from 0.163 to 0.148 V (by 9%). Spin moves r²SCAN+rVV10's barriers by up to 0.296 eV (6.4% of its gap), and the voltage across the film from 0.167 to 0.477 V (by 185%)."}, "the_film's_bulk": {"lattice": "stress-free", "atoms_in_its_cell": 12, "that_cell's_r²SCAN+rVV10_edges_A": [5.245, 5.035, 5.057], "angles_deg": [90.0, 90.0, 90.0], "gaps_eV": {"r²SCAN+rVV10": 4.59, "PBEsol": 4.03, "LDA": 3.97, "RPBE": 4.14, "TASK": 5.33, "HSE06": 5.75}, "the_polar_phase's_r²SCAN+rVV10_polarisation_across_the_film_uC_per_cm2": 54.7, "its_PBEsol_optical_permittivity": 5.22}, "the_electrodes": {"crystal": "bcc W", "face": "W(110)", "r²SCAN+rVV10_bulk_a_b_c_A": [3.153, 3.153, 3.153], "principal_strains_to_fit_the_film_percent": [2.1, 0.3], "atomic_planes": 5, "atoms_in_its_first_plane": {"W": 11}}, "on_switching": {"about": "Each polarity has its own lowest interfaces, so these include any change in their bonding or registry, which a real electrode may not follow. The effective screening length is ε₀ times the barrier's change over the displacement field's, and is negative where that bonding outweighs the imperfect screening.", "the_bottom_electrode": {"electron_barrier_with_the_polarisation_pointing_away_less_towards_it_eV": {"r²SCAN+rVV10": -0.46, "PBEsol": -0.43, "LDA": -0.41, "RPBE": -0.45, "TASK": -0.5, "the_methods_agree_in_sign": "yes", "PBEsol_on_a_finer_k-mesh": -0.42, "r²SCAN+rVV10_with_spin": -0.46}, "r²SCAN+rVV10_effective_screening_length_A": -0.036}, "the_top_electrode": {"electron_barrier_with_the_polarisation_pointing_away_less_towards_it_eV": {"r²SCAN+rVV10": -0.01, "PBEsol": 0.03, "LDA": 0.02, "RPBE": 0.0, "TASK": -0.02, "the_methods_agree_in_sign": "too close to tell", "PBEsol_on_a_finer_k-mesh": 0.01, "r²SCAN+rVV10_with_spin": 0.28}, "r²SCAN+rVV10_effective_screening_length_A": -0.001}, "built-in_voltage_as_the_top's_electron_barrier_less_the_bottom's_interpolated_to_no_displacement_field_V": {"r²SCAN+rVV10": 0.38, "PBEsol": 0.35, "LDA": 0.36, "RPBE": 0.36, "TASK": 0.47, "the_methods_agree_in_sign": "yes"}, "mean_of_the_two_electron_barriers_upwards_less_downwards_eV": {"r²SCAN+rVV10": -0.23, "PBEsol": -0.23, "LDA": -0.22, "RPBE": -0.22, "TASK": -0.24, "the_methods_agree_in_sign": "yes"}, "energy_polarised_upwards_less_downwards_J_per_m2": {"r²SCAN+rVV10": -1.12, "PBEsol": -1.08, "LDA": -1.16, "RPBE": -0.82, "the_methods_agree_in_sign": "yes", "PBEsol_on_a_finer_k-mesh": -1.07, "r²SCAN+rVV10_with_spin": -0.93}, "r²SCAN+rVV10_voltage_on_the_top_electrode_that_would_make_both_equally_stable_to_first_order_V": 0.98}, "what_the_change_does": {"about": "These are against the same capacitor with no change. The changed face was searched afresh, so they include any change in its reconstruction or registry, which can outweigh a small change's own effect.", "without_the_change": "It stays polar, with 107% of the bulk's polarisation across its middle.", "polarised_upwards": {"outcome": "It stays polar, with 110% of the bulk's polarisation across its middle.", "shift_of_the_top's_electron_barrier_eV": {"r²SCAN+rVV10": 0.18, "PBEsol": 0.14, "LDA": 0.15, "RPBE": 0.17, "TASK": 0.27, "the_methods_agree_in_sign": "yes"}}, "polarised_downwards": {"outcome": "It stays polar, with 97% of the bulk's polarisation across its middle.", "shift_of_the_top's_electron_barrier_eV": {"r²SCAN+rVV10": 0.65, "PBEsol": 0.61, "LDA": 0.61, "RPBE": 0.62, "TASK": 0.76, "the_methods_agree_in_sign": "yes"}}}, "polarised_upwards": {"outcome": "It stays polar, with 110% of the bulk's polarisation across its middle.", "between_the_outermost_cation_planes_A": 17.47, "barriers_at_the_bottom_and_top_eV": {"HSE06's edges on r²SCAN+rVV10's line-up": {"for_electrons": [2.01, 2.65], "for_holes": [3.78, 3.14]}, "r²SCAN+rVV10": {"for_electrons": [1.58, 2.22], "for_holes": [3.04, 2.41]}, "PBEsol": {"for_electrons": [1.31, 1.88], "for_holes": [2.75, 2.18]}, "LDA": {"for_electrons": [1.27, 1.84], "for_holes": [2.74, 2.17]}, "RPBE": {"for_electrons": [1.39, 1.99], "for_holes": [2.79, 2.18]}, "TASK": {"for_electrons": [1.91, 2.66], "for_holes": [3.45, 2.7]}, "PBEsol_on_a_finer_k-mesh": {"for_electrons": [1.33, 1.89], "for_holes": [2.73, 2.17]}, "r²SCAN+rVV10_with_spin": {"for_electrons": [1.57, 2.23], "for_holes": [3.05, 2.4]}}, "upward_field_in_the_film_MV_per_cm": {"r²SCAN+rVV10": 3.7, "PBEsol": 3.3, "LDA": 3.3, "RPBE": 3.5, "TASK": 4.3}, "r²SCAN+rVV10_in_the_middle": {"upward_polarisation_of_its_structure_at_no_field_uC_per_cm2": 60.2, "upward_displacement_field_uC_per_cm2": 61.9, "strain_across_the_film_percent": -0.3}, "r²SCAN+rVV10_cation_planes_from_the_bottom": {"height_A": [0.0, 2.5, 5.03, 7.56, 10.08, 12.6, 15.1, 17.47], "cations'_offset_above_their_layer's_anions_A": [null, 0.3, 0.31, 0.32, 0.32, 0.33, 0.34, 0.25], "that_offset_in_the_bulk_A": [0.29, 0.29, 0.29, 0.29, 0.29, 0.29, 0.29, 0.29], "states_at_the_Fermi_level_per_eV_and_cation": [0.096, 0.0055, 0.00028, 2.3e-05, 9.3e-05, 0.0013, 0.031, 1.1], "cations'_mean_Bader_charge_e": [2.45, 2.67, 2.67, 2.67, 2.67, 2.67, 2.65, 1.84]}, "r²SCAN+rVV10_interfaces": {"bottom": {"outermost_cations_to_the_electrode's_first_plane_A": 2.81, "that_plane's_buckling_A": 0.25, "outermost_non-metals'_heights_beyond_those_cations_A": {"O": [1.14, 1.23, 1.24, 1.39, 1.39, 1.49]}, "contacts_from_the_film_to_the_electrode": [{"pair": "O–W", "per_nm2": 18.9, "shortest_and_mean_A": [2.06, 2.18]}, {"pair": "Zr–W", "per_nm2": 13.9, "shortest_and_mean_A": [2.94, 3.43]}, {"pair": "Hf–W", "per_nm2": 13.9, "shortest_and_mean_A": [2.94, 3.48]}], "Bader_charge_of_the_electrode's_nearer_half_e_per_nm2": 3.34, "outermost_non-metals'_mean_Bader_charges_e": {"O": -1.25}, "search": "PET-MAD relaxed 192 structures, and DFT tried 4. In J/m² over the chosen one they had 0.00, 0.04, 0.20, 0.16 in r²SCAN+rVV10, roughly, and 0.00, 0.04, 0.13, 0.14 on PET-MAD."}, "top": {"outermost_cations_to_the_electrode's_first_plane_A": 2.68, "that_plane's_buckling_A": 0.31, "outermost_non-metals'_heights_beyond_those_cations_A": {"O": [-0.01, 0.6, 0.64, 0.67, 0.75, 1.09, 1.14, 1.17, 1.18, 1.46, 1.47, 1.51]}, "contacts_from_the_film_to_the_electrode": [{"pair": "O–W", "per_nm2": 27.8, "shortest_and_mean_A": [1.97, 2.1]}, {"pair": "Mo–W", "per_nm2": 22.7, "shortest_and_mean_A": [2.68, 3.23]}], "the_film_is_reconstructed_here": "Its atoms under the outermost cations lie up to 0.7 Å from the bulk's sites.", "Bader_charge_of_the_electrode's_nearer_half_e_per_nm2": 7.82, "outermost_non-metals'_mean_Bader_charges_e": {"O": -1.05}, "search": "PET-MAD relaxed 192 structures, and DFT tried 4. In J/m² over the chosen one they had 0.00, 0.07, 0.05, 0.12 in r²SCAN+rVV10, roughly, and 0.00, 0.03, 0.04, 0.13 on PET-MAD."}}, "r²SCAN+rVV10_structure": {"formula": "O102Hf21Zr21Mo6W55", "cell_A": [[5.245, 0.0, 0.0], [0.005, 15.105, 0.0], [1.017, -7.081, 31.756]], "only_these_atoms_are_printed": "those from 0.7 Å inside the outermost cations' planes to 3.7 Å outside", "atoms_x_y_z_A": "W 3.40 3.06 -2.94; W 0.63 4.56 -2.93; W 2.12 11.32 -2.90; W 3.88 0.49 -2.86; W 4.95 10.02 -2.84; W 0.97 1.77 -2.76; W 1.53 14.25 -2.75; W 2.47 8.49 -2.75; W 2.97 5.80 -2.74; W 0.02 7.11 -2.73; W 4.41 12.66 -2.69; O 1.36 9.95 -1.49; O 4.19 8.71 -1.39; O 3.35 14.20 -1.39; O 0.67 3.35 -1.24; O 3.27 4.23 -1.23; O 0.57 13.39 -1.14; Hf 5.02 4.91 -0.05; Zr 2.41 12.67 -0.04; Zr 2.39 2.61 -0.03; Hf 5.05 15.05 0.00; Zr 2.51 7.55 0.03; Hf 5.09 10.03 0.09; O 0.74 6.62 0.60; O 3.37 11.00 0.65; O 3.36 0.94 0.67; Mo 0.44 7.38 17.22; Mo 2.58 5.28 17.29; O 4.23 6.19 17.46; Mo 2.99 9.85 17.50; Mo 0.18 2.79 17.55; Mo 0.28 12.51 17.59; Mo 2.82 0.03 17.67; O 4.36 11.06 18.07; O 3.95 1.57 18.11; O 1.23 1.13 18.14; O 1.69 11.18 18.22; O 2.02 3.67 18.57; O 1.42 6.29 18.61; O 0.65 8.79 18.64; O 2.83 13.35 18.65; O 0.36 14.00 18.93; O 3.17 8.37 18.94; O 4.82 4.20 18.98; W 1.89 9.83 19.95; W 1.58 12.50 20.00; W 1.22 0.38 20.03; W 4.00 13.99 20.16; W 3.62 1.46 20.17; W 0.77 2.97 20.18; W 4.41 11.16 20.19; W 3.14 4.27 20.21; W 4.84 8.33 20.24; W 2.60 6.92 20.25; W 0.19 5.72 20.26"}}, "polarised_downwards": {"outcome": "It stays polar, with 97% of the bulk's polarisation across its middle.", "between_the_outermost_cation_planes_A": 17.76, "barriers_at_the_bottom_and_top_eV": {"HSE06's edges on r²SCAN+rVV10's line-up": {"for_electrons": [2.47, 2.63], "for_holes": [3.33, 3.16]}, "r²SCAN+rVV10": {"for_electrons": [2.04, 2.21], "for_holes": [2.59, 2.42]}, "PBEsol": {"for_electrons": [1.74, 1.91], "for_holes": [2.32, 2.16]}, "LDA": {"for_electrons": [1.68, 1.86], "for_holes": [2.33, 2.16]}, "RPBE": {"for_electrons": [1.83, 1.99], "for_holes": [2.35, 2.19]}, "TASK": {"for_electrons": [2.41, 2.64], "for_holes": [2.96, 2.73]}, "PBEsol_on_a_finer_k-mesh": {"for_electrons": [1.75, 1.9], "for_holes": [2.32, 2.17]}, "r²SCAN+rVV10_with_spin": {"for_electrons": [2.03, 2.51], "for_holes": [2.6, 2.13]}}, "upward_field_in_the_film_MV_per_cm": {"r²SCAN+rVV10": 0.9, "PBEsol": 0.9, "LDA": 1.0, "RPBE": 0.9, "TASK": 1.3}, "r²SCAN+rVV10_in_the_middle": {"upward_polarisation_of_its_structure_at_no_field_uC_per_cm2": -53.1, "upward_displacement_field_uC_per_cm2": -52.7, "strain_across_the_film_percent": -0.1}, "r²SCAN+rVV10_cation_planes_from_the_bottom": {"height_A": [0.0, 2.49, 5.01, 7.53, 10.06, 12.59, 15.12, 17.76], "cations'_offset_above_their_layer's_anions_A": [null, -0.29, -0.29, -0.29, -0.28, -0.27, -0.27, -0.11], "that_offset_in_the_bulk_A": [-0.29, -0.29, -0.29, -0.29, -0.29, -0.29, -0.29, -0.29], "states_at_the_Fermi_level_per_eV_and_cation": [0.21, 0.0084, 0.00059, 6e-05, 0.00022, 0.0031, 0.056, 1.9], "nearest_phase_of_each_pair_of_neighbouring_layers": ["polar downwards", "polar downwards", "polar downwards", "polar downwards", "polar downwards", "polar downwards", "polar downwards, but distorted"], "cations'_mean_Bader_charge_e": [2.3, 2.66, 2.67, 2.67, 2.67, 2.67, 2.67, 2.09]}, "r²SCAN+rVV10_interfaces": {"bottom": {"outermost_cations_to_the_electrode's_first_plane_A": 2.57, "that_plane's_buckling_A": 0.35, "outermost_non-metals'_heights_beyond_those_cations_A": {"O": [0.33, 0.37, 0.45, 0.49, 0.53, 0.92]}, "contacts_from_the_film_to_the_electrode": [{"pair": "O–W", "per_nm2": 8.8, "shortest_and_mean_A": [2.01, 2.08]}, {"pair": "Zr–W", "per_nm2": 15.1, "shortest_and_mean_A": [2.83, 3.27]}, {"pair": "Hf–W", "per_nm2": 15.1, "shortest_and_mean_A": [2.86, 3.32]}], "Bader_charge_of_the_electrode's_nearer_half_e_per_nm2": 0.06, "outermost_non-metals'_mean_Bader_charges_e": {"O": -1.26}, "search": "PET-MAD relaxed 192 structures, and DFT tried 4. In J/m² over the chosen one they had 0.00, 0.08, 0.11, 0.12 in r²SCAN+rVV10, roughly, and 0.00, 0.07, 0.09, 0.11 on PET-MAD."}, "top": {"outermost_cations_to_the_electrode's_first_plane_A": 2.9, "that_plane's_buckling_A": 0.29, "outermost_non-metals'_heights_beyond_those_cations_A": {"O": [0.9, 0.94, 1.1, 1.13, 1.13, 1.14, 1.35, 1.41, 1.58, 1.68, 1.7, 1.76]}, "contacts_from_the_film_to_the_electrode": [{"pair": "O–W", "per_nm2": 32.8, "shortest_and_mean_A": [1.98, 2.13]}, {"pair": "Mo–W", "per_nm2": 22.7, "shortest_and_mean_A": [2.81, 3.43]}], "the_film_is_reconstructed_here": "Its atoms under the outermost cations lie up to 0.6 Å from the bulk's sites.", "Bader_charge_of_the_electrode's_nearer_half_e_per_nm2": 9.18, "outermost_non-metals'_mean_Bader_charges_e": {"O": -1.07}, "search": "PET-MAD relaxed 192 structures, and DFT tried 4. In J/m² over the chosen one they had 0.00, 0.11, 0.11, 0.21 in r²SCAN+rVV10, roughly, and 0.00, 0.01, 0.01, 0.02 on PET-MAD."}}, "r²SCAN+rVV10_structure": {"formula": "O102Mo6Hf21Zr21W55", "cell_A": [[5.245, 0.0, 0.0], [0.005, 15.105, 0.0], [0.56, -0.794, 32.041]], "only_these_atoms_are_printed": "those from 0.7 Å inside the outermost cations' planes to 3.7 Å outside", "atoms_x_y_z_A": "W 5.02 6.85 -2.76; W 2.70 5.51 -2.74; W 1.64 10.99 -2.63; W 0.84 1.38 -2.60; W 3.76 0.02 -2.59; W 3.97 12.34 -2.58; W 1.22 13.72 -2.58; W 2.09 8.20 -2.49; W 4.56 9.64 -2.45; W 0.40 4.21 -2.43; W 3.16 2.71 -2.41; O 3.81 13.75 -0.92; O 1.18 13.83 -0.53; O 1.95 8.19 -0.49; O 4.53 9.34 -0.45; O 0.55 4.20 -0.37; O 3.18 2.94 -0.33; Zr 2.47 0.17 -0.08; Zr 2.60 10.07 0.00; Hf 5.13 2.32 0.00; Hf 5.17 12.39 0.02; Zr 2.54 4.87 0.02; Hf 0.03 7.50 0.04; O 2.04 13.91 17.08; Mo 0.46 10.12 17.54; Mo 3.10 12.31 17.59; Mo 0.52 14.99 17.69; Mo 3.15 7.55 17.82; Mo 0.63 4.79 17.93; Mo 3.19 2.45 17.97; O 1.64 1.24 18.65; O 4.43 11.07 18.70; O 4.30 5.89 18.85; O 1.77 11.46 18.89; O 4.22 0.73 18.89; O 1.64 6.67 18.90; O 2.04 3.90 19.11; O 0.89 9.20 19.16; O 4.52 3.35 19.34; O 3.46 13.11 19.44; O 3.38 8.81 19.45; O 0.75 14.16 19.52; W 0.37 6.13 20.47; W 2.08 10.17 20.55; W 3.30 4.76 20.58; W 1.78 12.78 20.65; W 4.58 11.62 20.65; W 4.18 14.52 20.65; W 3.81 1.94 20.66; W 1.40 0.64 20.71; W 0.95 3.27 20.72; W 5.02 8.83 20.76; W 2.72 7.37 20.77"}}, "notes_on_the_results": {"doubts": ["With the film polarised downwards, spin moves r²SCAN+rVV10's barriers by up to 0.296 eV (6.4% of its gap), and the voltage across the film from 0.167 to 0.477 V (by 185%).", "Spin moves one of its differences of energy by 0.92 eV a cell (by 17%), as is shown beside it."]}, "run_times": ["r²SCAN+rVV10 relaxation of the film's bulk crystal in VASP (12 atoms): 974 s on 32 vCPUs (AMD EPYC).", "r²SCAN+rVV10, PBEsol, LDA, RPBE, TASK band edges of the film's bulk crystal in VASP (12 atoms): 110 s on 32 vCPUs (AMD EPYC).", "HSE06 band edges of the film's bulk crystal in VASP (12 atoms): 2,856 s on 32 vCPUs (AMD EPYC).", "r²SCAN+rVV10 Berry phases and PBEsol optical permittivity of the film's bulk crystal in VASP (12 atoms): 1,084 s on 32 vCPUs (AMD EPYC).", "r²SCAN+rVV10 relaxation of an electrode's bulk crystal in VASP (2 atoms): 181 s on 16 vCPUs (AMD EPYC).", "search for an interface's structure with the learned potential PET-MAD, 4 runs (127 to 133 atoms): 578 to 879 s each on 32 vCPUs (AMD EPYC, Intel Xeon).", "first relaxation of a capacitor with the learned potential PET-MAD, 18 runs (163 to 205 atoms): 17 to 67 s each on 8 vCPUs (AMD EPYC).", "r²SCAN+rVV10 relaxation of a capacitor in VASP, with steps from PET-MAD, 19 runs (163 to 205 atoms): 1,349 to 5,790 s each on 32 vCPUs (AMD EPYC, Intel Xeon).", "r²SCAN+rVV10 single point of a capacitor in VASP, with Bader charges by critic2, 3 runs (199 to 205 atoms): 1,397 to 2,313 s each on 32 vCPUs (AMD EPYC, Intel Xeon).", "PBEsol, LDA, RPBE single points of a capacitor in VASP, 3 runs (199 to 205 atoms): 1,621 to 2,448 s each on 32 vCPUs (AMD EPYC, Intel Xeon).", "PBEsol single point of a capacitor in VASP, 3 runs (199 to 205 atoms): 1,691 to 2,415 s each on 32 vCPUs (AMD EPYC).", "r²SCAN+rVV10 single point of a capacitor with spin in VASP, 3 runs (199 to 205 atoms): 2,469 to 2,940 s each on 32 vCPUs (AMD EPYC, Intel Xeon).", "TASK single point of a capacitor in VASP, 3 runs (199 to 205 atoms): 1,338 to 2,053 s each on 32 vCPUs (AMD EPYC, Intel Xeon).", "r²SCAN+rVV10 band edges and Berry phase of a crystal that repeats the film's middle in VASP, 3 runs (12 atoms): 81 to 87 s each on 32 vCPUs (AMD EPYC).", "tighter r²SCAN+rVV10 single point of a capacitor with spin in VASP (199 atoms): 4,264 s on 32 vCPUs (AMD EPYC)."]}